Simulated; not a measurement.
{"series": "Loss of X from Ga(CF3)X2 as a radical, in the gas", "what_changes": "the ligand X", "about": "These values are gathered from the members' own records, and the series may have further members that aren't given here. A pair of members is compared in the methods that have both. The methods disagree on it if two put it in opposite orders, each by more than any stated margin, and it's otherwise too close to tell if one is within that margin. Signs are counted likewise. A percentage is null where the mean size is within the margin. Agreement between methods doesn't show that they're right.", "quantities": [{"quantity": "the reaction's enthalpy at 298 K, in kJ/mol", "methods_and_checks": ["Single points, in Gaussian bases, on PBE0-D3(BJ) structures, with shared vibrational and spin–orbit terms. CCSD(T) is in a triple-zeta basis, with MP2's correction to quadruple zeta. A member may never have been made. The check that follows covers only the members that are marked as within it. On 36 measured main-group bond enthalpies (nearly all to H, halogens or alkyls, and none of them to Ga or In), ωB97M-V is off by a mean of 10 kJ/mol (3.1%), and passes the marks that were set beforehand."], "members": [{"member": "GaH2(CF3) (X = H)", "ωB97M-V": 336.8, "PBE0-D3(BJ)": 323.1, "r²SCAN-D4": 326.2, "ωB97M(2)": 339.5, "CCSD(T)": 342.2}, {"member": "GaMe2(CF3) (X = Me)", "ωB97M-V": 322.3, "PBE0-D3(BJ)": 311.9, "r²SCAN-D4": 296.7, "ωB97M(2)": 327.1, "CCSD(T)": 325.0}, {"member": "Ga(CF3)Cl2 (X = Cl)", "ωB97M-V": 409.3, "PBE0-D3(BJ)": 404.0, "r²SCAN-D4": 404.3, "ωB97M(2)": 413.4, "CCSD(T)": 412.2}], "agreement": {"margin": 4.0, "all methods": {"on_each_member's_sign": {"agree": 3, "disagree": 0}, "on_each_pair's_order": {"agree": 3, "disagree": 0}}, "PBE0-D3(BJ) against ωB97M-V": {"on_each_member's_sign": {"agree": 3, "disagree": 0}, "on_each_pair's_order": {"agree": 3, "disagree": 0}, "mean_difference": -9.8, "mean_absolute_difference_as_percent_of_the_mean_size": 2.8, "mean_absolute_difference_in_changes_between_members_as_percent_of_their_mean_size": 9.7}, "r²SCAN-D4 against ωB97M-V": {"on_each_member's_sign": {"agree": 3, "disagree": 0}, "on_each_pair's_order": {"agree": 3, "disagree": 0}, "mean_difference": -13.7, "mean_absolute_difference_as_percent_of_the_mean_size": 3.9, "mean_absolute_difference_in_changes_between_members_as_percent_of_their_mean_size": 23.7}, "ωB97M(2) against ωB97M-V": {"on_each_member's_sign": {"agree": 3, "disagree": 0}, "on_each_pair's_order": {"agree": 3, "disagree": 0}, "mean_difference": 3.87, "mean_absolute_difference_as_percent_of_the_mean_size": 1.1, "mean_absolute_difference_in_changes_between_members_as_percent_of_their_mean_size": 2.4}, "CCSD(T) against ωB97M-V": {"on_each_member's_sign": {"agree": 3, "disagree": 0}, "on_each_pair's_order": {"agree": 3, "disagree": 0}, "mean_difference": 3.67, "mean_absolute_difference_as_percent_of_the_mean_size": 1.0, "mean_absolute_difference_in_changes_between_members_as_percent_of_their_mean_size": 3.1}}}, {"quantity": "the length of the bond that breaks, in Å", "methods_and_checks": ["Relaxed in PBE0-D3(BJ), in the DFT code. On 33 measured gas-phase bond lengths, PBE0-D3(BJ) is off by a mean of 0.009 Å (0.5%), and passes the marks that were set beforehand."], "members": [{"member": "GaH2(CF3) (X = H)", "PBE0-D3(BJ)": 1.544}, {"member": "GaMe2(CF3) (X = Me)", "PBE0-D3(BJ)": 1.946}, {"member": "Ga(CF3)Cl2 (X = Cl)", "PBE0-D3(BJ)": 2.107}]}]}